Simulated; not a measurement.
{"series": "TiCpCl3* → TiCl3* + (Cp)* (Cp is cyclopentadienyl, C5H5), on the clean faces of conductors", "what_changes": "the face", "about": "These values are gathered from the members' own records, and the series may have further members that aren't given here. A pair of members is compared in the methods that have both. The methods disagree on it if two put it in opposite orders, each by more than any stated margin, and it's otherwise too close to tell if one is within that margin. Signs are counted likewise. A percentage is null where the mean size is within the margin. Agreement between methods doesn't show that they're right.", "quantities": [{"quantity": "the reaction's energy, in eV", "methods_and_checks": ["Plane-wave PAW DFT. rev-vdW-DF2 made the structures and vibrations, from starts that learned potentials proposed, and r²SCAN+rVV10, optB88-vdW and RPBE are single points on those structures. optB88-vdW is close kin to rev-vdW-DF2, so their agreement shows little, and RPBE has no dispersion, so it binds large fragments too weakly. A star marks what is adsorbed. Each fragment is alone in its cell on a clean face, where a film that grows is crowded and rough. Energies are electronic, with no zero-point energy unless they say so. Against 9 binding energies of H, O and small molecules on Ru, Rh and Ir, derived from measurements, the mean absolute error was 0.33 eV (29% of the mean size) in rev-vdW-DF2, 0.49 (43%) in r²SCAN+rVV10, 0.33 (29%) in optB88-vdW and 0.29 (25%) in RPBE. In rev-vdW-DF2, all of them were too strong. RPBE's error is mostly that of NH₃ and two alkanes, which it binds too weakly or not at all. In rev-vdW-DF2, 7 differences between them of over 0.2 eV (0.61 on average) were 25% off, and 100% had the right sign. So rev-vdW-DF2 missed our pass mark (0.2 eV and 25%, with differences under 50% off and 85% right in sign). Trends between faces are barely tested. No measured case had a halogen, a precursor or a large ligand, or was on Mo or a compound. In all 26 whole reactions that were checked against tabulated enthalpies (of metal halides, carbonyls and RuO₄), all four methods put the way from the gaseous precursor to the film too far uphill, by a mean 1.6 to 1.9 eV a molecule (47% to 57% of the mean size). Their spread doesn't show this error, and how it's shared among the steps is unknown."], "members": [{"member": "Al₃Ti(110)", "note": "TiCpCl3* is taken as it lands from the gas, with no full bond from its Ti to the slab. A form with one may be much lower, and may be the one in which it lands on another face. TiCpCl3* has a moment in r²SCAN+rVV10 that differs from rev-vdW-DF2's by over 2 μB, so that energy may include the slab's own magnetism. TiCl3* has a moment in r²SCAN+rVV10 that differs from rev-vdW-DF2's by over 2 μB, so that energy may include the slab's own magnetism.", "rev-vdW-DF2": -0.35, "r²SCAN+rVV10": -0.23, "optB88-vdW": -0.25, "RPBE": 0.08}, {"member": "C49-TiSi₂(021)", "note": "TiCpCl3* is taken as it lands from the gas, with no full bond from its Ti to the slab. A form with one may be much lower, and may be the one in which it lands on another face. TiCl3* moves an atom of the slab by 1.33 Å, so it doesn't simply lie on the face as that was cut.", "rev-vdW-DF2": -0.5, "r²SCAN+rVV10": -0.32, "optB88-vdW": -0.52, "RPBE": 0.09}, {"member": "C54-TiSi₂(111)", "note": "TiCpCl3* is taken as it lands from the gas, with no full bond from its Ti to the slab. A form with one may be much lower, and may be the one in which it lands on another face. (Cp)* moves an atom of the slab by 1.39 Å, so it doesn't simply lie on the face as that was cut.", "rev-vdW-DF2": 0.12, "r²SCAN+rVV10": 0.23, "optB88-vdW": 0.07, "RPBE": 0.45}, {"member": "C54-TiSi₂(131)", "rev-vdW-DF2": -1.58, "r²SCAN+rVV10": -1.63, "optB88-vdW": -1.57, "RPBE": -1.74}, {"member": "TiN(100)", "note": "TiCpCl3* is taken as it lands from the gas, with no full bond from its Ti to the slab. A form with one may be much lower, and may be the one in which it lands on another face. ", "rev-vdW-DF2": -0.44, "r²SCAN+rVV10": -0.33, "optB88-vdW": -0.43, "RPBE": 0.4}, {"member": "TiSi(210)", "rev-vdW-DF2": -0.35, "r²SCAN+rVV10": -0.28, "optB88-vdW": -0.29, "RPBE": -0.33}, {"member": "Ti₅Si₃(0001)", "note": "TiCpCl3* is taken as it lands from the gas, with no full bond from its Ti to the slab. A form with one may be much lower, and may be the one in which it lands on another face. TiCpCl3* has no spin in r²SCAN+rVV10, which would make the slab a stronger magnet. Its energy includes rev-vdW-DF2's change with spin less the clean slab's, of -0.01 eV. TiCpCl3* had the program's warning on its electronic state: unconfirmed state. TiCl3* has no spin in r²SCAN+rVV10, which would make the slab a stronger magnet. Its energy includes rev-vdW-DF2's change with spin less the clean slab's, of -0.03 eV. TiCl3* had the program's warning on its electronic state: changed order, unconfirmed state. (Cp)* has no spin in r²SCAN+rVV10, which would make the slab a stronger magnet. Its energy includes rev-vdW-DF2's change with spin less the clean slab's, of -0.02 eV. (Cp)* had the program's warning on its electronic state: unconfirmed state.", "rev-vdW-DF2": -1.88, "r²SCAN+rVV10": -1.84, "optB88-vdW": -1.69, "RPBE": -1.31}, {"member": "γ-TiAl(110)", "note": "TiCpCl3* is taken as it lands from the gas, with no full bond from its Ti to the slab. A form with one may be much lower, and may be the one in which it lands on another face. TiCpCl3* has a moment, but r²SCAN+rVV10 would make the whole slab a magnet. So that method ran without spin, and its energy includes rev-vdW-DF2's change with spin, of -0.10 eV. TiCpCl3* has a moment in RPBE that differs from rev-vdW-DF2's by over 2 μB, so that energy may include the slab's own magnetism. TiCl3* has a moment, but r²SCAN+rVV10 would make the whole slab a magnet. So that method ran without spin, and its energy includes rev-vdW-DF2's change with spin, of -0.01 eV. TiCl3* has a moment in RPBE that differs from rev-vdW-DF2's by over 2 μB, so that energy may include the slab's own magnetism.", "rev-vdW-DF2": -0.34, "r²SCAN+rVV10": -0.34, "optB88-vdW": -0.25, "RPBE": 0.08}], "agreement": {"margin": 0.05, "all methods but RPBE": {"on_each_member's_sign": {"agree": 8, "disagree": 0}, "on_each_pair's_order": {"agree": 20, "disagree": 0, "too_close_to_tell": 8}}, "all methods": {"on_each_member's_sign": {"agree": 4, "disagree": 4}, "on_each_pair's_order": {"agree": 16, "disagree": 6, "too_close_to_tell": 6}}, "r²SCAN+rVV10 against rev-vdW-DF2": {"on_each_member's_sign": {"agree": 8, "disagree": 0}, "on_each_pair's_order": {"agree": 20, "disagree": 0, "too_close_to_tell": 8}, "mean_difference": 0.0725, "mean_absolute_difference_as_percent_of_the_mean_size": 12.2, "mean_absolute_difference_in_changes_between_members_as_percent_of_their_mean_size": 11.9}, "optB88-vdW against rev-vdW-DF2": {"on_each_member's_sign": {"agree": 8, "disagree": 0}, "on_each_pair's_order": {"agree": 25, "disagree": 0, "too_close_to_tell": 3}, "mean_difference": 0.0487, "mean_absolute_difference_as_percent_of_the_mean_size": 9.5, "mean_absolute_difference_in_changes_between_members_as_percent_of_their_mean_size": 12.4}, "RPBE against rev-vdW-DF2": {"on_each_member's_sign": {"agree": 4, "disagree": 4}, "on_each_pair's_order": {"agree": 17, "disagree": 5, "too_close_to_tell": 6}, "mean_difference": 0.38, "mean_absolute_difference_as_percent_of_the_mean_size": 60.4, "mean_absolute_difference_in_changes_between_members_as_percent_of_their_mean_size": 51.0}}}, {"quantity": "the barrier, as the rise from the reactants to the highest of them, the top and the products, in eV", "methods_and_checks": ["Plane-wave PAW DFT. rev-vdW-DF2 made the structures and vibrations, from starts that learned potentials proposed, and r²SCAN+rVV10, optB88-vdW and RPBE are single points on those structures. optB88-vdW is close kin to rev-vdW-DF2, so their agreement shows little, and RPBE has no dispersion, so it binds large fragments too weakly. A star marks what is adsorbed. Each fragment is alone in its cell on a clean face, where a film that grows is crowded and rough. Energies are electronic, with no zero-point energy unless they say so. Against 15 barriers of small molecules on Ru, Rh, Ir and NiAl, derived from measurements (three are those of functionals that match molecular beams, one of them RPBE), the mean absolute error was 0.41 eV (46% of the mean size) in rev-vdW-DF2, 0.50 (55%) in r²SCAN+rVV10, 0.35 (39%) in optB88-vdW and 0.16 (18%) in RPBE. On average rev-vdW-DF2 put the 7 from the gas 0.56 eV (77%) too low, the 5 splittings on the surface 0.29 eV (31%) too low and the 3 recombinations 0.28 eV (22%) too high. In rev-vdW-DF2, 29 differences between them of over 0.2 eV (0.87 on average) were 58% off, and 86% had the right sign. So rev-vdW-DF2 missed our pass mark (0.2 eV and 25%, with differences under 50% off and 85% right in sign). RPBE met it. Trends between faces are barely tested. No measured case had a halogen, a precursor or a large ligand, or was on Mo or a silicide. In all 26 whole reactions that were checked against tabulated enthalpies (of metal halides, carbonyls and RuO₄), all four methods put the way from the gaseous precursor to the film too far uphill, by a mean 1.6 to 1.9 eV a molecule (47% to 57% of the mean size). Their spread doesn't show this error, and how it's shared among the steps is unknown."], "members": [{"member": "Al₃Ti(110)", "note": "On the lowest proposed path DFT couldn't converge this step's saddle, so the barrier is only an estimate, which may be too high or too low. TiCpCl3* is taken as it lands from the gas, with no full bond from its Ti to the slab. A form with one may be much lower, and may be the one in which it lands on another face. TiCpCl3* has a moment in r²SCAN+rVV10 that differs from rev-vdW-DF2's by over 2 μB, so that energy may include the slab's own magnetism. TiCl3* has a moment in r²SCAN+rVV10 that differs from rev-vdW-DF2's by over 2 μB, so that energy may include the slab's own magnetism. The top has a moment in r²SCAN+rVV10 that differs from rev-vdW-DF2's by over 2 μB, so that energy may include the slab's own magnetism.", "r²SCAN+rVV10": 0.78, "optB88-vdW": 0.67, "RPBE": 1.17}, {"member": "C49-TiSi₂(021)", "note": "TiCpCl3* is taken as it lands from the gas, with no full bond from its Ti to the slab. A form with one may be much lower, and may be the one in which it lands on another face. TiCl3* moves an atom of the slab by 1.33 Å, so it doesn't simply lie on the face as that was cut. ", "rev-vdW-DF2": 0.69, "r²SCAN+rVV10": 1.01, "optB88-vdW": 0.74, "RPBE": 1.08}, {"member": "C54-TiSi₂(111)", "note": "TiCpCl3* is taken as it lands from the gas, with no full bond from its Ti to the slab. A form with one may be much lower, and may be the one in which it lands on another face. (Cp)* moves an atom of the slab by 1.39 Å, so it doesn't simply lie on the face as that was cut.", "rev-vdW-DF2": 0.93, "r²SCAN+rVV10": 1.06, "optB88-vdW": 1.06, "RPBE": 1.73}, {"member": "C54-TiSi₂(131)", "note": "On PET-MAD the molecule broke as it landed in 17 of 112 tries, so it probably also has a faster way to split than this one.", "rev-vdW-DF2": 1.11, "r²SCAN+rVV10": 1.2, "optB88-vdW": 1.12, "RPBE": 1.23}, {"member": "TiN(100)", "note": "TiCpCl3* is taken as it lands from the gas, with no full bond from its Ti to the slab. A form with one may be much lower, and may be the one in which it lands on another face. ", "r²SCAN+rVV10": 1.17, "optB88-vdW": 0.88, "RPBE": 1.79}, {"member": "TiSi(210)", "note": "The reactants are still whole on both sides of this saddle, so it only changes how they're bound.", "rev-vdW-DF2": 0.77, "r²SCAN+rVV10": 0.85, "optB88-vdW": 0.79, "RPBE": 0.88}, {"member": "Ti₅Si₃(0001)", "note": "The saddle's mode hardly changes the reacting Ti–C distance, so it's mainly another motion, such as a turn, a slide or an approach to the slab. TiCpCl3* is taken as it lands from the gas, with no full bond from its Ti to the slab. A form with one may be much lower, and may be the one in which it lands on another face. TiCpCl3* has no spin in r²SCAN+rVV10, which would make the slab a stronger magnet. Its energy includes rev-vdW-DF2's change with spin less the clean slab's, of -0.01 eV. TiCpCl3* had the program's warning on its electronic state: unconfirmed state. TiCl3* has no spin in r²SCAN+rVV10, which would make the slab a stronger magnet. Its energy includes rev-vdW-DF2's change with spin less the clean slab's, of -0.03 eV. TiCl3* had the program's warning on its electronic state: changed order, unconfirmed state. (Cp)* has no spin in r²SCAN+rVV10, which would make the slab a stronger magnet. Its energy includes rev-vdW-DF2's change with spin less the clean slab's, of -0.02 eV. (Cp)* had the program's warning on its electronic state: unconfirmed state. The top has no spin in r²SCAN+rVV10, which would make the slab a stronger magnet. Its energy includes rev-vdW-DF2's change with spin less the clean slab's, of -0.01 eV. The top had the program's warning on its electronic state: unconfirmed state. On PET-MAD the molecule broke as it landed in 40 of 112 tries, so it probably also has a faster way to split than this one.", "rev-vdW-DF2": 1.34, "r²SCAN+rVV10": 1.42, "optB88-vdW": 1.3, "RPBE": 1.49}, {"member": "γ-TiAl(110)", "note": "The saddle's mode hardly changes the reacting Ti–C distance, so it's mainly another motion, such as a turn, a slide or an approach to the slab. TiCpCl3* is taken as it lands from the gas, with no full bond from its Ti to the slab. A form with one may be much lower, and may be the one in which it lands on another face. TiCpCl3* has a moment, but r²SCAN+rVV10 would make the whole slab a magnet. So that method ran without spin, and its energy includes rev-vdW-DF2's change with spin, of -0.10 eV. TiCpCl3* has a moment in RPBE that differs from rev-vdW-DF2's by over 2 μB, so that energy may include the slab's own magnetism. TiCl3* has a moment, but r²SCAN+rVV10 would make the whole slab a magnet. So that method ran without spin, and its energy includes rev-vdW-DF2's change with spin, of -0.01 eV. TiCl3* has a moment in RPBE that differs from rev-vdW-DF2's by over 2 μB, so that energy may include the slab's own magnetism. The top has a moment, but r²SCAN+rVV10 would make the whole slab a magnet. So that method ran without spin, and its energy includes rev-vdW-DF2's change with spin, of -0.01 eV. The top has a moment in RPBE that differs from rev-vdW-DF2's by over 2 μB, so that energy may include the slab's own magnetism.", "rev-vdW-DF2": 1.01, "r²SCAN+rVV10": 1.1, "optB88-vdW": 1.12, "RPBE": 1.66}]}]}